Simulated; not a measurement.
{"formula": "Nb6Mo2Ga", "space_group": "P-3m1", "property": "relaxed structure and formation energy", "method": {"name": "r²SCAN", "program": "dft", "known_error": "On alloys and other crystals with few anions or none in our tests, it missed measured formation enthalpies by 0.05 eV per atom and volumes by 1.5% on average. Its competing phases and elements may have used any of our builds. Put on one zero, their energies agreed within 0.13 meV per atom in nine of ten, but about one magnetic run in fifty ended in another state."}, "notes": ["A learned potential took the relaxation's first steps, and DFT finished it. No distortion of lower symmetry was looked for, except any that an order of spins or orbitals brings, so the crystal may be unstable against one.", "The hull is built from a list of measured and predicted phases of these elements, in the same method. Most of those were relaxed by a learned potential and then loosely by DFT, which in a few left the potential's cell as it was.", "In our tests the cohesive energies of 22 transition metals missed by 0.4 eV per atom on average, and a compound carries its elements' errors in proportion.", "The states at the Fermi level are averaged over about 0.1 eV.", "A label such as Nb1 counts that element's sites, in the structure's order.", "The formation energy is relative to bcc Nb, bcc Mo and α-Ga.", "Our list of phases has no other structure of this formula, so none was compared."], "values": {"formation_energy_eV_per_atom": -0.131, "energy_above_hull_meV_per_atom": 61, "cohesive_energy_eV_per_atom": 5.99, "band_gap_eV": 0.0, "states_at_fermi_level_per_eV_per_atom": 0.59, "unenhanced_sommerfeld_coefficient_mJ_per_K2_per_mol_of_atoms": 1.4, "density_g_per_cm3": 8.84, "volume_Å3_per_atom": 17.1, "magnetic_order": "none", "dimensions_of_bonding": 3, "is_polar": false, "nearest_neighbours_Å": {"Nb–Mo": 2.76, "Nb–Ga": 2.77, "Nb–Nb": 2.77}, "neighbours": {"Nb1": "1 Ga at 2.77 Å, 3 Mo at 2.81 Å and 10 Nb at 2.84 to 3.26 Å", "Nb2": "4 Mo (3 at 2.76 and 1 at 2.79 Å), 3 Ga at 2.81 Å and 7 Nb (1 at 2.85, 3 at 3.19 and 3 at 3.29 Å)", "Nb3": "10 Nb (7 at 2.77 to 2.85 and 3 at 3.26 Å) and 4 Mo (1 at 2.89 and 3 at 3.33 Å)", "Mo": "11 Nb (8 at 2.76 to 2.89 and 3 at 3.33 Å) and 3 Ga at 3.19 Å", "Ga": "8 Nb (2 at 2.77 and 6 at 2.81 Å) and 6 Mo at 3.19 Å"}, "lowest_mixture_of_other_formulas": [{"formula": "Nb2Mo", "space_group": "I4/mmm", "share_of_atoms": 0.667, "formation_energy_eV_per_atom": -0.1, "structure_is_from": "Alexandria"}, {"formula": "Nb3Ga2", "space_group": "P4/mbm", "share_of_atoms": 0.278, "formation_energy_eV_per_atom": -0.449, "structure_is_from": "the Materials Project"}, {"formula": "Nb", "share_of_atoms": 0.056}], "energy_above_that_mixture_meV_per_atom": 61}, "structure": {"cell": {"a": 4.565, "c": 8.526}, "sites": [["Nb", "2c", 0, 0, 0.3253], ["Nb", "2d", "1/3", "2/3", 0.1154], ["Nb", "2d", "1/3", "2/3", 0.4496], ["Mo", "2d", "1/3", "2/3", 0.7882], ["Ga", "1a", 0, 0, 0]], "relaxed_in": "r²SCAN", "before_relaxation": {"source": "a calculated one from the Alexandria database", "space_group": "P-3m1", "cell": {"a": 4.591, "c": 8.586}, "sites": [["Nb", "2c", 0, 0, 0.326], ["Nb", "2d", "1/3", "2/3", 0.1155], ["Nb", "2d", "1/3", "2/3", 0.4493], ["Mo", "2d", "1/3", "2/3", 0.7877], ["Ga", "1a", 0, 0, 0]]}}, "notes_on_the_results": {"notes": ["No lower state came from starting with parallel or opposed spins."]}, "run_times": {"relaxation_and_ground_state": ["The learned potential PET-MAD, first guess at the structure, which DFT may not use (9 atoms): 13 s on 4 vCPUs (Intel Xeon).", "r²SCAN single point, 10 runs (9 atoms): from 6 s (256 k-points, light settings) to 19 s (243 k-points, spin-polarised, light settings) on 4 vCPUs (AMD EPYC), summing to 2.0 min.", "r²SCAN single point, 2 runs (18 atoms, 128 k-points, spin-polarised, light settings): 9 s each on 16 vCPUs (AMD EPYC).", "r²SCAN relaxation (9 atoms, 320 k-points, 7 steps): 9 s on 16 vCPUs (AMD EPYC).", "r²SCAN single point with band energies (9 atoms, 375 k-points, bands at 208 k-points): 8 s on 16 vCPUs (AMD EPYC).", "Together these used 18 vCPU-minutes."]}}